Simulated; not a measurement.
{"property": "formation energy and charge levels of a defect in a 2D semiconductor or insulator", "host": "monolayer WSSe (Janus 2H)", "formula": "WSSe", "defect": "a vacancy on a site of S", "symbol": "v_S", "series": ["Atoms on a site of S, in monolayer WSSe, with what is put in changing", "Monolayers with a vacancy on the site of an anion, with the host changing"], "method": "Plane-wave PAW DFT in our DFT code, on a free-standing monolayer that repeats only in its plane, with no symmetry and no vibrations. r²SCAN+rVV10 made 58 rough relaxations in a cell of 48 sites at one k-point, from different sites, remade bonds, random moves and net spins, and from the lowest neutral shapes among 120 relaxations in the learned potential PET-MAD and in another. r²SCAN+rVV10 relaxed the lowest few at each charge in the main cell of 108 sites at Γ, and HSE06, which has no dispersion here, relaxed the lowest few of those, and each charge's shape at the next. r²SCAN+rVV10 also tried HSE06's lowest. rev-vdW-DF2 relaxed only r²SCAN+rVV10's lowest, or failing that HSE06's. Each of these three functionals has its own lattice, which is held. Forces were brought under 0.025 eV/Å. The charges from −2 to +2 were tried. The screened hybrid is a single point on HSE06's structure. It is r²SCAN with a share of exact exchange that follows the sheet's calculated screening, from 7% at short range to 100% at long range. Spin–orbit coupling is only in the values that name it, which are single points with any moment along the normal. Each listed charge's lowest state in the main cell was tested by our DFT code's search for lower electronic states. A charged cell is corrected to a lone defect by our own form of the dielectric-slab correction (after Komsa and others, Phys. Rev. X 4, 031044), with r²SCAN+rVV10's static polarisabilities and the far atoms' potentials.", "lab_check_and_known_error": "This kind missed its lab check for levels, sites and ionisation energies, and passed it for the type of doping. The levels were measured by tunnelling in Mo and W dichalcogenides on substrates, while these sheets are free, and are themselves uncertain by 0.1 to 0.35 eV. With spin–orbit shifts added, HSE06's one-electron levels missed 21 measured depths by 0.30 eV on average (14% of the gap, against a mark of 10%), mostly by being shallower, and ordered 87% of clearly different pairs rightly. Its charge transition levels missed 12 by 0.29 eV (15%), the screened hybrid's by 0.27 (14%), and both ordered only 55% rightly. HSE06 had the measured type of doping in 24 of 26 cases, and the site, shape or spin in 10 of 14, some of them measured on thicker crystals, and two hosts' ionisation energies missed by 3% on average. Before doubtful measurements were set aside those were 25 of 29, 10 of 15 and, for three hosts, 6%. No formation energy was checked against a measurement. In r²SCAN+rVV10, and mostly in Mo and W dichalcogenides, a cell about twice as large moved formation energies and levels by 0.02 eV on average (under 1% of the mean energy or gap), though a shallow carrier's can move by 0.2. In that functional VASP repeated 49 formation energies to 0.02 eV on average (0.7% of their mean size), and 99 levels to under 0.01 eV (0.3% of the gap). In 59 cases from across this kind, a search with three times the starts found an HSE06 state that was over 0.1 eV lower (4% of a typical gap) at 10 of 195 charges, by up to 0.85 eV, though at none in a Mo or W dichalcogenide.", "definitions": "A defect counts as named while its guests stay near their sites and no other atom leaves its own by most of a bond. Other defects of the same atoms, such as swaps, weren't searched in full. Charge transition levels are thermodynamic, between the lowest shapes and spins found at each charge, and include the weakly screened energy of charging a sheet in vacuum. Of the band gaps, only the screened hybrid's and G₀W₀'s have that energy too, so a level just beyond another method's edge (a negative depth) can be inside a free sheet's gap. The screened hybrid's depths can be a few tenths of an eV too large, as its gap is mostly wider than G₀W₀'s and lacks spin–orbit coupling. A substrate or a dielectric would narrow the gap, and make donors and acceptors shallower. A carrier spreads over the cell if its mean weight on the outer half of the atoms is over 60% of that on all. A charge that is only such a carrier isn't counted, and a method that doesn't hold a charge has no value for its levels. A defect that is positive at mid-gap acts as a donor, and one that is negative as an acceptor, while a neutral one may still be a deep trap. There two charges are given where a level lies within 0.1 eV, and a neutral defect's spread carrier counts as given up. The screening length is 2π times the in-plane polarisability. One-electron levels are Kohn–Sham eigenvalues above that method's valence band, aligned by the far atoms with no charge correction. They're among the ten bands on either side of the last filled one, less those that spread over the cell. Without spin or spin–orbit coupling each holds two electrons. HSE06's solid reservoirs have r²SCAN+rVV10's cells, which are scaled to its own minimum unless they hold layers, chains or molecules. In a limit that is rich in one of the host's elements, the monolayer sets the other's, and no further compound is considered. A method in which the monolayer is unstable against its elements has no such limits. Heights count from the bent sheet, and nearest atoms are in Å from the defect's middle, with z along the normal. Moments are Hirshfeld's. A small v is a vacancy.", "notes": ["At the charge +2, r²SCAN+rVV10 didn't hold a further hole at the defect.", "In r²SCAN+rVV10 the level to the charge -2 lies well inside the conduction band, and isn't listed.", "In the screened hybrid the charge +1 is stable over less than 0.15 eV, which is within the method's error."], "host_values": {"vacuum": "Energies count from the mean of the two faces' vacuum levels. In HSE06 that of the S face, at positive z, lies 0.74 eV above the Se face's.", "lattice_constants_Å": {"HSE06": [3.222], "r²SCAN+rVV10": [3.234], "rev-vdW-DF2": [3.238]}, "bonds_in_HSE06_Å": {"W–S": [2.41], "W–Se": [2.52]}, "band_gap_eV": {"HSE06": 2.24, "screened hybrid": 2.76, "r²SCAN+rVV10": 1.85, "rev-vdW-DF2": 1.74, "r²SCAN+rVV10 with spin–orbit coupling": 1.58, "G₀W₀ from r²SCAN, on HSE06's structure": 2.54}, "valence_band_from_the_vacuum_eV": {"HSE06": -5.82, "screened hybrid": -6.12, "r²SCAN+rVV10": -5.67, "rev-vdW-DF2": -5.64, "r²SCAN+rVV10 with spin–orbit coupling": -5.43}, "static_screening_length_in_r²SCAN+rVV10_Å": 41.2, "formation_energy_eV_per_formula_unit": {"HSE06": -2.31, "r²SCAN+rVV10": -2.05, "rev-vdW-DF2": -1.95}}, "formation_energy_when_neutral_eV": {"from α-S": {"HSE06": 3.31, "r²SCAN+rVV10": 3.35, "rev-vdW-DF2": 3.18}}, "charge_with_the_Fermi_level_at_mid_gap": {"HSE06": "0", "screened hybrid": "0", "r²SCAN+rVV10": "0", "rev-vdW-DF2": "0"}, "charges_stable_within_the_gap": {"HSE06": [0, -1], "screened hybrid": [1, 0, -1]}, "charge_transition_levels": [{"transition": "(+1/0)", "from_the_vacuum_eV": {"HSE06": -6.08, "screened hybrid": -6.07}, "above_the_valence_band_eV": {"HSE06": -0.26, "screened hybrid": 0.05}, "below_the_conduction_band_eV": {"HSE06": 2.5, "screened hybrid": 2.72}}, {"transition": "(0/-1)", "from_the_vacuum_eV": {"HSE06": -3.87, "screened hybrid": -3.91, "r²SCAN+rVV10": -3.91, "rev-vdW-DF2": -3.93, "r²SCAN+rVV10 with spin–orbit coupling": -3.91}, "above_the_valence_band_eV": {"HSE06": 1.94, "screened hybrid": 2.21, "r²SCAN+rVV10": 1.75, "rev-vdW-DF2": 1.71, "r²SCAN+rVV10 with spin–orbit coupling": 1.52}, "below_the_conduction_band_eV": {"HSE06": 0.3, "screened hybrid": 0.56, "r²SCAN+rVV10": 0.1, "rev-vdW-DF2": 0.04, "r²SCAN+rVV10 with spin–orbit coupling": 0.06}}], "agreement_of_the_methods": "HSE06, r²SCAN+rVV10 and rev-vdW-DF2 agree on the sign of the formation energy from the elements, and span 0.17 eV, or 5% of the largest. HSE06, screened hybrid, r²SCAN+rVV10 and rev-vdW-DF2 agree on its charge at mid-gap. From the vacuum, the 2 functionals' (+1/0) levels span 0.01 eV, or 0% of HSE06's gap. From the vacuum, the 4 functionals' (0/-1) levels span 0.06 eV, or 3% of HSE06's gap.", "states": [{"charge": 1, "method": "HSE06", "net_spin_μB": 1, "structure": "A site of S is empty, and around it W–W is 3.12 Å, against 3.22 Å in the perfect sheet.", "largest_moments_μB": ["W 0.11", "W 0.11", "W 0.11", "W 0.05", "W 0.05", "W 0.05", "W 0.05"], "one_electron_levels_in_the_gap_eV": {"HSE06": ["1.68 (×2): up, empty, 69% on W, 17% on Se, 14% on S", "0.20: down, empty, 64% on W, 27% on S, 9% on Se", "1.88 (×2): down, empty, 68% on W, 17% on Se, 15% on S"]}, "charge_correction_eV": 0.75, "nearest_atoms": ["W 1.56 0.90 0.00", "W -1.56 0.90 0.00", "W 0.00 -1.80 0.00", "S -1.57 2.72 1.56", "S 1.57 -2.72 1.55", "S 3.14 0.00 1.56", "S 1.57 2.72 1.56", "S -3.14 0.00 1.56", "S -1.57 -2.72 1.55", "Se 0.00 0.00 -1.72"]}, {"charge": 0, "method": "HSE06", "net_spin_μB": 0, "structure": "A site of S is empty, and around it W–W is 3.08 Å, against 3.22 Å in the perfect sheet.", "one_electron_levels_in_the_gap_eV": {"HSE06": ["1.92 (×2): empty, 68% on W, 18% on Se, 15% on S"], "r²SCAN+rVV10 with spin–orbit coupling": ["1.18 (×2): empty", "1.37 (×2): empty"]}, "nearest_atoms": ["W -1.54 0.89 -0.03", "W 1.54 0.89 -0.03", "W 0.00 -1.78 -0.03", "S -1.56 2.70 1.54", "S 1.56 -2.70 1.54", "S 1.56 2.70 1.54", "S -3.12 0.00 1.54", "S -1.56 -2.71 1.54", "S 3.12 0.00 1.54", "Se 0.00 0.00 -1.78"]}, {"charge": -1, "method": "HSE06", "net_spin_μB": 1, "structure": "A site of S is empty, and around it W–W is 3.03, 3.07 and 3.21 Å, against 3.22 Å in the perfect sheet.", "largest_moments_μB": ["W 0.47", "W 0.42", "W -0.08", "W -0.06"], "one_electron_levels_in_the_gap_eV": {"HSE06": ["0.03: up, filled, 63% on W, 28% on S, 10% on Se", "1.25: up, filled, 69% on W, 17% on Se, 15% on S", "2.23: up, empty, 74% on W, 13% on S, 13% on Se", "0.24: down, filled, 68% on W, 23% on S, 9% on Se"], "r²SCAN+rVV10 with spin–orbit coupling": ["0.01: filled", "1.07: filled", "1.52: empty"]}, "charge_correction_eV": 0.77, "nearest_atoms": ["W 1.51 0.86 -0.02", "W 0.07 -1.81 -0.06", "W -1.55 0.96 -0.07", "S 1.54 2.69 1.54", "S -1.53 -2.70 1.52", "S 3.11 -0.02 1.54", "S -3.11 0.03 1.52", "S -1.57 2.73 1.54", "S 1.59 -2.72 1.55", "Se -0.02 -0.01 -1.78"]}], "run_times": ["r²SCAN+rVV10 single point in our DFT code (48 atoms): 16 s on 4 vCPUs (AMD EPYC).", "r²SCAN+rVV10 rough relaxations of the search, up to eight in turn, in our DFT code, 15 runs (47 atoms): 25 to 580 s each on 4 vCPUs (AMD EPYC, Intel Xeon).", "relaxations with a learned potential, and not DFT (47 atoms): 12 s on one shared H100.", "relaxations with the learned potential PET-MAD, and not DFT (47 atoms): 119 s on 16 vCPUs (AMD EPYC).", "r²SCAN+rVV10 single point in our DFT code, 4 runs (107 to 108 atoms): 33 to 55 s each on 16 vCPUs (AMD EPYC).", "r²SCAN+rVV10 relaxation in our DFT code, 7 runs (107 atoms): 36 to 103 s each on 16 vCPUs (AMD EPYC).", "HSE06 single point in our DFT code (108 atoms): 14 s on one H200.", "HSE06 relaxation in our DFT code, 2 runs (107 atoms): 14 to 26 s each on one H200.", "HSE06 relaxation in our DFT code (107 atoms): 17 s on one H100.", "HSE06 search for a lower electronic state in our DFT code (107 atoms): 36 s on one H100.", "screened hybrid single point in our DFT code (108 atoms): 34 s on one H200.", "screened hybrid single point with a search for a lower electronic state in our DFT code (107 atoms): 101 s on one H100.", "rev-vdW-DF2 single point in our DFT code (108 atoms): 26 s on 16 vCPUs (AMD EPYC).", "rev-vdW-DF2 relaxation with a search for a lower electronic state in our DFT code, 3 runs (107 atoms): 43 to 406 s each on 16 vCPUs (AMD EPYC, Intel Xeon).", "HSE06 search for a lower electronic state in our DFT code, 2 runs (107 atoms): 38 to 48 s each on one H200.", "r²SCAN+rVV10 search for a lower electronic state in our DFT code, 2 runs (107 atoms): 180 to 221 s each on 16 vCPUs (AMD EPYC).", "screened hybrid single point with a search for a lower electronic state in our DFT code, 2 runs (107 atoms): 39 to 100 s each on one H200.", "r²SCAN+rVV10 spin–orbit single point in our DFT code (108 atoms): 15 s on one H200.", "r²SCAN+rVV10 spin–orbit single point with a search for a lower electronic state in our DFT code, 2 runs (107 atoms): 19 to 37 s each on one H200."]}